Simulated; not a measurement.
{"formula": "URh2B2C", "space_group": "I4/mmm", "property": "altermagnetism and spin splitting", "method": {"name": "r²SCAN", "program": "dft", "known_error": "Its classing of a given order agreed with a second analysis for all 137 antiferromagnets in our tests, so it is as sure as the calculated order and structure."}, "notes": ["In the calculated order, spins are opposed in half of the U–U pairs at 3.81 Å and in all at 5.38 Å. The real crystal's pattern can be another.", "The values leave out spin–orbit coupling.", "The remaining notes are on the crystal's structure and ground state.", "A partly filled 5f shell has several states in r²SCAN, and a calculation can end in one that is up to 0.1 eV per atom above the lowest, with another gap and another ranking of the magnetic orders. In our tests, r²SCAN's volumes for metals with moments on uranium ran from 4% too small to 7% too large.", "The moments on uranium are the spins alone, without the orbital moment, which opposes the spin and is usually as large or larger. The real moments on uranium, and their order, may be quite different, and in many such metals they vanish.", "DFT can miss strong correlation in the 5f bands of uranium, so the real states at the Fermi level may be quite different.", "r²SCAN can give a metal moments that are too large, or that the real one lacks, and can choose the wrong order."], "caution": "The crystal's structure or ground state is in some doubt; see the notes after the results.", "structure": {"cell": {"a": 3.806, "c": 10.205}, "sites": [["U", "2a", 0, 0, 0], ["Rh", "4d", 0, 0.5, 0.25], ["B", "4e", 0, 0, 0.3523], ["C", "2b", 0, 0, 0.5]], "relaxed_in": "r²SCAN", "starting_structure": "a calculated one from the Materials Project"}, "values": {"is_altermagnet": false, "largest_spin_moment_within_a_sphere_μB": 1.99}, "ground_state": {"method": "r²SCAN", "program": "dft", "energy_above_hull_meV_per_atom": 0, "magnetic_order": "antiferromagnetic", "kind_of_order_is_decided_in_this_method": false}, "notes_on_the_results": {"notes": ["It isn't an altermagnet, since a translation takes one spin's atoms to the other's, which makes the two spins' bands the same at every k-point. None of the orders that were searched is one.", "The remaining notes are on the crystal's structure and ground state.", "The magnetic order is undecided, since the lowest states are too close to rank with confidence.", "In its magnetic order, a distortion strains the crystal by up to 0.9% and shifts atoms by up to 0.01 Å, which is averaged out in the structure that is given."]}}